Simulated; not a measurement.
{"property": "adsorption energy beyond DFT", "adsorbate": "EtSH", "adsorbate_name": "ethanethiol", "adsorbate_formula": "C2H6S", "surface": "bare W(110)", "series": ["Adsorption of H2S and the thiols, RSH, on bare W(110), changing the group R", "Adsorption of ethyl compounds, EtX, on bare W(110), changing the head group X", "Adsorption of EtSH on the close-packed faces of bare metals, changing the metal", "Adsorption of EtSH on the metals, nitrides and oxides that meet in selective deposition, changing the surface"], "definition": "The energy of the slab with one adsorbate, less those of the relaxed clean slab and the free adsorbate, so that a negative one means binding. It has no zero-point, thermal or spin–orbit term.", "slab": "The slab was cut from the bulk crystal, with 4 atomic layers. The lowest 2 are held at the bulk's places. Its cell has 64 W, and one adsorbate on one side, which is 0.88 per nm².", "structures": "A value beyond DFT is from single points on r²SCAN+rVV10's lattice and structures, and not at its own minimum. The structure with the adsorbate is the lowest found in which it stays whole, from poses that learned potentials proposed. Its S is bonded to 2 W of the surface.", "methods": {"RPA": "Exact exchange and the RPA's correlation on PBEsol's orbitals, with PAW, cutoffs of 570 eV for the orbitals and 200 eV for the response, and the DFT code's own corrections for that cutoff and for the mesh. It takes the whole slab, without spin, in a cell 24 Å high, with a shifted 2×2 mesh, and the free adsorbate in a box. The slab has Fermi–Dirac smearing of 0.1 eV.", "the functionals": "Plane-wave PAW DFT, with a dipole correction and Gaussian smearing of 0.2 eV, extrapolated to none. r²SCAN+rVV10 relaxed the slabs at a cutoff of 570 eV with a Γ-centred 3×3 mesh. rev-vdW-DF2 and vdW-DF2 each relaxed the lowest structure and its references again, with no search of its own (so a looser form may be lower in it) and with the slab scaled to its own lattice, at 510 eV (570 for vdW-DF2). The free adsorbate is in a box, at Γ with 0.01 eV of smearing, relaxed from a conformer that the learned potential OrbMol chose. The DFT code's cutoffs are the middle of a smooth edge, and its single points have its search for lower electronic states. The slab's runs have no spin."}, "known_errors": {"beyond DFT": "This sort of face and adsorbate is unchecked against measurements. Against 16 measured energies of NH₃ and small organic molecules on Cu, Ag, Au and Pt, RPA erred by 0.12 eV (18%) on average, and missed our marks for changes between like cases; r²SCAN+rVV10 erred by 0.22 eV (31%) in the same cases. In tests of convergence alone, a finer mesh or a higher response cutoff moved the RPA by 0.01 eV (1%) on average.", "the functionals": "Against 16 measured energies of NH₃ and small organic molecules on Cu, Ag, Au and Pt, r²SCAN+rVV10 failed our check. It missed them by 0.22 eV on average (31% of their mean), always binding too strongly, and changes between like cases by 0.22 eV (42%). The other methods' errors in the energies were 11% in rev-vdW-DF2, 34% in vdW-DF2 and 55% in RPBE (4 cases). Against the RPA on its own structures, on Cu, Ru, Mo and TiN, r²SCAN+rVV10 bound molecules more strongly by 0.42 eV on average (44%, in 38 cases), and atoms and radicals by 0.45 eV (12%, in 17). rev-vdW-DF2 did so by 21% and 13%. In 70 random cases, two searches that were at least as thorough as this one differed by over 0.05 eV in five (by up to 1.2 eV, or about 50%), and in a sixth only one of them found a minimum with the molecule whole. So a lower structure is missed in a few per cent or more. In 25 cases, 1.3 to 2 times the area moved the energy by 0.02 eV on average (1%), and 0.19 at most. On ten metallic faces two more held layers moved CO's and O's energies by 0.06 eV on average (2%), and by 0.13 at most."}, "notes": ["In r²SCAN+rVV10 the search also met a lower product of a reaction, so the whole adsorbate is at best metastable."], "adsorption_energy_eV": {"RPA": -1.6, "r²SCAN+rVV10": -2.02, "rev-vdW-DF2": -1.76, "vdW-DF2": -1.02}, "agreement": "All the methods agree on the sign.", "structure": {"about": "In Å, from the slab's nearest atom, with z along the outward normal.", "cell_ang": [[10.951, 0.0, 0.0], [-3.65, 10.325, 0.0], [0.0, 0.0, 28.0]], "adsorbate": ["C 2.78 -1.43 3.97", "C 1.44 -1.37 3.26", "S 1.40 -0.06 1.98", "H 2.76 -2.22 4.71", "H 3.58 -1.64 3.26", "H 3.00 -0.49 4.47", "H 1.23 -2.29 2.70", "H 0.60 -1.16 3.92", "H 1.40 0.99 2.85"], "nearest_atoms_of_the_slab": ["W 0.00 0.00 0.00", "W 2.81 -0.04 0.00", "W 0.95 -2.63 -0.09", "W 1.87 2.59 -0.09", "W 3.69 -2.62 -0.06", "W -0.87 2.58 -0.06", "W 1.87 -5.19 -0.06", "W -1.80 -2.60 -0.07", "W 5.51 -0.03 -0.06", "W 1.86 -1.31 -2.22"]}, "run_times": ["the RPA on PBEsol's orbitals, in the DFT code, 2 runs (64 to 73 atoms): 236 to 239 s each on one H200.", "the RPA on PBEsol's orbitals, for the free adsorbate, in the DFT code (9 atoms): 20 s on one H200."]}